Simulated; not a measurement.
{"formula": "Sr2IrPd3Ga4", "space_group": "P-4m2", "property": "Mössbauer parameters", "of": {"nucleus": "193Ir"}, "method": {"name": "r²SCAN", "program": "dft", "known_error": "These runs use's own PAW data, which differ from the ground state's."}, "notes": ["Spin–orbit coupling is left out, which can move the gradients at and beside Ir. In our tests it moved some heavy elements' by next to nothing, and Bi's in Bi₂Se₃ by over half."], "values": {"sites": {"Ir": {"isomer_shift_mm_per_s": 0.1, "quadrupole_splitting_mm_per_s": 1.85, "Vzz_1e21_V_per_m2": 12.0, "asymmetry": 0, "Vzz_axis": "along c"}}}, "structure": {"cell": {"a": 4.349, "c": 10.361}, "sites": [["Sr", "2g", 0, 0.5, 0.2446], ["Ir", "1a", 0, 0, 0], ["Pd", "1b", 0.5, 0.5, 0], ["Pd", "2g", 0, 0.5, 0.6302], ["Ga", "1c", 0.5, 0.5, 0.5], ["Ga", "1d", 0, 0, 0.5], ["Ga", "2g", 0, 0.5, 0.8788]], "relaxed_in": "r²SCAN", "starting_structure": "a calculated one from the Alexandria database"}, "ground_state": {"method": "r²SCAN", "program": "dft", "energy_above_hull_meV_per_atom": 20, "magnetic_order": "none"}, "notes_on_the_results": {"notes": ["The parameters are for atoms at rest. Velocities are for the γ ray of 73 keV. The splitting has the sign of eQVzz, for the ground level's tabulated quadrupole moment Q of +751 mb (Stone, IAEA, INDC(NDS)-0833, 2021).", "By Löwdin's projections in the DFT code, Ir's d orbitals hold 8.15 electrons, and dxy + dx²−y² − (dxz + dyz)/2 − dz² is −0.18, with z along the axis of Vzz. These counts move charge from anions to cations, so they compare only between sites with like neighbours, and to about 0.03 electron. A positive imbalance makes Vzz more positive, but uneven p orbitals, which aren't counted, often outweigh it.", "The isomer shift is against Ir metal, from the density at the nucleus by a straight line that is fitted to the measured shifts of 7 sites. So few sites make the known error itself unsure, and five of them are complex ions, which we calculated in salts of our own choice."]}, "run_times": {"this_property": ["r²SCAN single point with electric field gradients (10 atoms, 2,000 k-points): 90 s on 4 vCPUs (Intel Xeon).", "r²SCAN single point with electric field gradients on a coarser k-mesh as a check (10 atoms, 968 k-points): 42 s on 4 vCPUs (Intel Xeon).", "r²SCAN single point (10 atoms, 432 k-points): 47 s on 4 vCPUs (AMD EPYC).", "Together these used 12 vCPU-minutes."]}}